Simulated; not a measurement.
{"formula": "YGa4Al", "space_group": "Pmma", "property": "optical response and colour of a metal", "method": {"name": "r²SCAN", "program": "dft", "known_error": "In our tests on 21 metals, its reflectance near 633 nm missed the measured one by 4 percentage points in the median, but by 19 to 28 in copper, TiN and AuAl₂, and in an earlier test by 38 in VN."}, "notes": ["The spectrum is that of independent particles, without local fields or spin–orbit coupling. The free electrons' damping isn't calculated, but taken as 0.1 eV. The transitions between bands are smeared by 0.1 eV, and their lifetimes, which would smooth peaks and dips, are left out.", "A reflectance is a flat surface's at normal incidence, and the colour is that of its mirror reflection in daylight. They and ε are means over polarisations. The film is free-standing and has that mean ε, and the sunlight is AM1.5G. The sphere is far smaller than the wavelength, and a value for a range is a mean over photon energy.", "The lowest plasmon is taken as the first energy at which ε₁ rises through zero with an ε₂ under 2, or under 5 if that zero is sharp. The strongest peak of energy loss can lie far higher. Over 8 eV ε₁ often grazes zero, so the plasmon can be many eV wide, and another zero could have counted. Its energy hasn't been tested against measurement."], "structure": {"cell": {"a": 6.132, "b": 4.112, "c": 8.807}, "sites": [["Y", "2e", 0.25, 0, 0.1673], ["Ga", "2b", 0, 0.5, 0], ["Ga", "2e", 0.25, 0, 0.8246], ["Ga", "4j", 0.0123, 0.5, 0.6546], ["Al", "2e", 0.25, 0, 0.5178]], "relaxed_in": "r²SCAN", "starting_structure": "a calculated one from the Alexandria database"}, "values": {"unscreened_plasma_energy_of_free_electrons_eV": 5.51, "least_unscreened_plasma_energy_over_polarisations_eV": 5.28, "polarisation_of_plasmon_and_onset": "none, as they are those of the mean ε", "lowest_plasmon_eV": 14.27, "interband_onset_eV": null, "reflectance_percent": {"450 nm": 76, "550 nm": 77, "633 nm": 76, "650 nm": 76}, "permittivity_at_633_nm": {"ε1": -26, "ε2": 39}, "interband_ε2": {"0.5 eV": 119, "0.75 eV": 89, "1 eV": 89, "1.25 eV": 81, "1.5 eV": 55, "2 eV": 37, "3 eV": 14, "5 eV": 5.2}, "plasmonic_quality_−ε1/ε2_at_633_nm": 0.66, "colour_CIELAB": {"L*": 90, "a*": -1, "b*": 0, "C*": 1}, "sunlight_absorbed_by_an_opaque_piece_percent": 23, "daylight_through_a_10_nm_film_percent": 10, "width_of_hyperbolic_range_eV": 0.0, "absorption_of_a_small_sphere_in_water_um2_per_um3": {"400 to 700 nm": 7.0, "700 to 1350 nm": 2.0}, "mean_interband_ε2_from_800_to_2500_nm": 85}, "ground_state": {"method": "r²SCAN", "program": "dft", "energy_above_hull_meV_per_atom": 100, "magnetic_order": "none"}, "notes_on_the_results": {"notes": ["The free electrons' plasma energy is 5.51 eV (5.3 along a, 5.7 along b and 5.5 along c). With the transitions between bands, the lowest plasmon lies at 14.27 eV, where the mean ε₁ rises through zero and ε₂, with the free electrons' part, is 0.13.", "The mean ε₂ of the transitions between bands is already over 1 at 0.3 eV, the lowest energy that is looked at, so no onset is given. A clear window, in which it stays under 1 just above the plasmon, is looked for only where the plasmon lies under 5 eV.", "At 633 nm, depending on the polarisation, it reflects 79% along a, 74% along b and 75% along c, a contrast of 5 points.", "The absorption of a small sphere of it in water has no strong, clear peak between 0.5 and 5 eV, but rises to 68 μm² per μm³ by 5 eV. The sphere's plasmon needs ε₁ near −3.5 and a small ε₂.", "From 0.60 eV to 1.06 eV, ε₁ is negative for one polarisation and positive for another. But to count as hyperbolic it has to be larger in size than ε₂ in both, and no such range is 0.05 eV wide. Within that stretch it comes nearest at 0.80 eV, where ε is 23 + 107i along a, −52 + 88i along b and −13 + 90i along c."]}, "run_times": {"this_property": ["r²SCAN single point with independent-particle optics (12 atoms, 280 k-points, 140-point k-mesh for the optics, 143 bands, k·p interpolation between the k-points): 2.0 min on 4 vCPUs (AMD EPYC)."]}}